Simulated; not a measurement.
{"formula": "CsPbAsBr6", "space_group": "P312", "property": "spin–orbit splittings at the band edges", "method": {"name": "r²SCAN with spin–orbit coupling", "program": "dft", "known_error": "In our tests on 11 semiconductors with no atom heavier than tellurium, r²SCAN's split-off energies were typically 5% under the measured ones (in Carrier and Wei, arXiv:cond-mat/0403409), while its gaps are usually too narrow, and its spin splittings have had only one test against measurement (Sakano et al., arXiv:1205.3005)."}, "notes": ["The bands, and so the gap, were made self-consistent with spin–orbit coupling, with no atom moved.", "Coordinates of k are in the reciprocal axes of the conventional cell.", "The remaining notes are on the crystal's structure and ground state.", "Without spin–orbit coupling, the gap in r²SCAN+rVV10 of a halide of Tl or Pb is typically about 10% too narrow.", "With spin–orbit coupling a gap in r²SCAN+rVV10 is usually too narrow, so it needn't be nearer the real one than the gap without."], "caution": "Some of these results are doubtful; see the notes after them.", "structure": {"cell": {"a": 7.371, "c": 7.761}, "sites": [["Cs", "1a", 0, 0, 0], ["Pb", "1d", "1/3", "2/3", 0.5], ["As", "1f", "2/3", "1/3", 0.5], ["Br", "6l", 0.3856, 0.0368, 0.7059]], "relaxed_in": "r²SCAN+rVV10", "starting_structure": "a guess, made by putting other elements into a known structure and scaling its cell"}, "values": {"r²SCAN_gap_without_the_coupling_eV": 3.1, "r²SCAN_gap_with_the_coupling_eV": 2.85, "valence_top_at": "near k = (0.17, 0.17, 0.42)", "conduction_bottom_at": "A", "valence_spin_splitting_meV": 65, "conduction_spin_splitting_meV": 0, "conduction_spin_splitting_coefficient_α_eV_Å": "under 0.05"}, "ground_state": {"method": "r²SCAN+rVV10", "program": "dft", "energy_above_hull_meV_per_atom": 99, "magnetic_order": "none"}, "notes_on_the_results": {"notes": ["Without the coupling, the conduction edge at A has three levels within 381 meV. With it, the second pair of levels there lies 525 meV higher than the first, and the third 659 meV higher. The closest fit to one threefold level has a split-off energy of 471 meV. That doesn't count as a value, since levels so far apart may be unrelated, and fit by chance.", "Without the coupling, the valence edge isn't a threefold level that lies clear of the other bands, so it gets no split-off energy.", "Spins at the valence edge: the band's two branches lie 65 meV apart. The edge is a valley away from the k-points at which time reversal makes them meet, so it has no linear coefficient. Of such points the band comes nearest to the edge at L, 72 meV lower, near which its branches part by 2αk, with α of 0.29 eV Å along [0 1 0], 0.21 along [2 1 0], and next to nothing at right angles to both.", "Spins at the conduction edge: the band's two branches lie within 1 meV of each other. Near A they have no splitting that is linear in k, or one with a coefficient under 0.05 eV Å. The fit gives about 0.049, which is too small to be resolved here."]}, "run_times": {"this_property": ["r²SCAN single point, 2 runs (9 atoms): 8 s (3×3×3 k-mesh) and 23 s (5×5×5 k-mesh) on 4 vCPUs (Intel Xeon).", "r²SCAN single point with band energies, 2 runs (9 atoms, 3×3×3 k-mesh): 12 s (bands at 14 k-points) and 17 s (bands at 35 k-points) on 4 vCPUs (Intel Xeon).", "r²SCAN+SOC single point with band energies (9 atoms, 3×3×3 k-mesh, with a search for the band edges over many further k-points): 35 s on 16 vCPUs (Intel Xeon).", "Together these used 13 vCPU-minutes."]}}